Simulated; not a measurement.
{"formula": "C9H7IN2O", "space_group": "P-1", "property": "band gap", "method": {"name": "HSE06, without phonons or spin–orbit coupling, but for the values that name the coupling", "program": "dft", "known_error": ""}, "notes": ["The change that spin–orbit coupling makes to the gap is from HSE06 made self-consistent with it.", "Coordinates of k are in the reciprocal axes of the conventional cell."], "values": {"band_gap_eV": 3.73, "gap_type": "indirect", "valence_top_at": "zone-boundary point k = (0.5, 0, 0)", "conduction_bottom_at": "zone-boundary point k = (0, 0, 0.5)", "least_direct_gap_eV": 3.81, "least_direct_gap_at": "zone-boundary point k = (0, 0.5, 0)", "band_gap_with_spin_orbit_eV": 3.72, "least_direct_gap_with_spin_orbit_eV": 3.78}, "structure": {"cell": {"a": 4.622, "b": 9.067, "c": 11.513, "alpha": 106.98, "beta": 97.41, "gamma": 91.84}, "sites": [["C", "2i", 0.0195, 0.363, 0.2956], ["C", "2i", 0.0244, 0.2518, 0.0742], ["C", "2i", 0.0311, 0.1757, 0.8505], ["C", "2i", 0.0826, 0.6438, 0.8261], ["C", "2i", 0.1447, 0.8162, 0.2662], ["C", "2i", 0.2347, 0.1545, 0.1014], ["C", "2i", 0.2298, 0.2661, 0.3183], ["C", "2i", 0.2957, 0.5418, 0.8464], ["C", "2i", 0.3371, 0.1622, 0.2216], ["H", "2i", 0.0694, 0.5558, 0.6308], ["H", "2i", 0.0717, 0.9005, 0.3433], ["H", "2i", 0.1085, 0.7007, 0.2756], ["H", "2i", 0.2647, 0.6942, 0.0579], ["H", "2i", 0.3191, 0.0731, 0.0274], ["H", "2i", 0.3782, 0.8369, 0.2654], ["H", "2i", 0.5022, 0.0857, 0.238], ["O", "2i", 0.2594, 0.1111, 0.8519], ["N", "2i", 0.0842, 0.752, 0.0448], ["N", "2i", 0.4685, 0.4574, 0.8623], ["I", "2i", 0.392, 0.2722, 0.4984]], "relaxed_in": "r²SCAN+rVV10", "starting_structure": "a measured one from the Crystallography Open Database"}, "ground_state": {"method": "r²SCAN+rVV10", "program": "dft", "energy_above_hull_meV_per_atom": 289, "band_gap_eV": 2.97, "band_gap_with_spin_orbit_eV": 2.96, "magnetic_order": "none"}, "run_times": {"this_property": ["HSE06 single point with band energies (40 atoms, 30 k-points, bands at 7 k-points): 48 s on 32 vCPUs (Intel Xeon).", "HSE06 single point with band energies (40 atoms, 12 k-points, bands at 2 k-points): 37 s on 16 vCPUs (Intel Xeon).", "HSE06+SOC single point with band energies (40 atoms, 12 k-points, bands at 2 k-points): 2.7 min on 32 vCPUs (Intel Xeon).", "Together these used 2.0 vCPU-hours."]}}